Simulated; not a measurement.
{"film": "Ni", "face": "Ni(111)", "precursor": "Ni(acac)2", "co_reactants": ["O2", "H2"], "abbreviations": {"Hacac": "acetylacetone (enol), C5H8O2", "acac": "acetylacetonate, C5H7O2"}, "about": "A calculated cycle of thermal atomic layer deposition (ALD), in growth on one face of the film itself, so it says nothing of nucleation on another material. Its values are calculated, and use a measurement only where they say so. The precursor and the process may never have been tried, and volatility wasn't calculated. * marks an adsorbed species, (g) a gas and (s) a solid. Formulas show which atoms are joined, and no multiple bonds.", "caveat": "In rev-vdW-DF2's tests of this slab with Cl, CO and an adatom, a finer k-mesh than the energies' moved an energy of adsorption by up to 0.01 eV (0.8%), a wider cell (where the site was the same) by 0.007 eV (0.4%), and more held layers by 0.01 eV (0.6%), where the percentages are of those energies' mean size. r²SCAN+rVV10 makes the clean slab a stronger magnet than rev-vdW-DF2 does (0.81 μB an atom against 0.65), and can stand apart on it: counted from CH₄ and H₂, it puts a C atom 0.48 eV higher, against at most 0.13 on the pure metals without spin.", "series": ["Thermal ALD on Ni(111) with O2 and then H2, in which the metal's precursor changes", "Thermal ALD on Ni(111) from Ni(acac)2, in which the co-reactant changes", "Thermal ALD from Ni(acac)2 and O2 and then H2, in which the film or its face changes"], "conditions": "Ni(acac)2 at 10 Pa for 2 s, then O2 at 100 Pa for 10 s, then H2 at 100 Pa for 10 s, each followed by 5 s in vacuum.", "method": {"slab": "The slab was cut from the crystal at rev-vdW-DF2's lattice (a = 3.497 Å), and is 6.1 Å thick, with its lowest 50% of atoms held. It's a magnet in rev-vdW-DF2, with up to 0.7 μB on an atom, and the learned potentials that proposed its structures take no spin.", "dft": "Plane-wave PAW DFT in our DFT code. Each adsorbed fragment and each step was calculated alone on a slab about 11 to 14 Å wide. Learned potentials proposed poses and paths, and rev-vdW-DF2 gave the structures and the adsorbates' harmonic vibrations. r²SCAN+rVV10, optB88-vdW and RPBE are single points on those. optB88-vdW is close kin to rev-vdW-DF2, so their agreement shows little. RPBE has no dispersion, and can leave a molecule unbound on those structures, which acts as a false barrier to its landing, so its kinetics means little for bulky precursors.", "network": "The steps were listed by rule: the loss of each ligand, the scissions of small fragments, chosen transfers of H and of ligands, and the ways to volatile products. A step outside that list may be faster. A metal complex or silane that any of our cycles doses is taken only in the pose in which it lands, even where a step makes it on the face. Some have a form that is lower by 0.2 to about 2 eV, so such a step can be far too slow. A larger ligand breaks down only by the one or two routes that a rough search with the learned potential PET-MAD found easiest, and takes H in one order. That choice matters: for one Ru precursor, adding other cycles' carbon fragments cut the growth 7 to 600 times, and the precursor's own deposition thousands of times.", "rates": "Harmonic transition-state theory, on the adsorbates' own modes less a saddle's lowest, with those under 50 cm⁻¹ raised to that, and ideal gases with their full entropy. There's no tunnelling, and equivalent paths count once. Diffusion and a molecule's landing in its adsorbed state are assumed to have no barrier. An atom joins or leaves a solid, with no barrier, as a bare adatom. On a flat face a lone one usually lies well above the solid, so the last ligand may leave more easily at a real step or island. A metal atom can also do so with one of the face's O, as at a kink, and in a further run with one halogen. Either can give etching, which may or may not be real. Where DFT's layers of a compound film's own elements, or of Al or Zn, gather into islands, atoms also pass straight between those and the solids, which can speed etching as well as growth, though a step's values are a lone adatom's. Other atoms first have to leave theirs.", "simulation": "Our own mean-field rate equations, with 15 sites a nm² and nothing fitted to measurements, ran from the clean face for up to 100 cycles. Residues can go on building up for thousands, so even a growth that isn't marked as still changing may later fall, or stop. By-products never return, one with a metal, Si or B but no C or H leaves no faster than its vapour pressure in that functional allows (where it isn't also a reactant, and the calculated solids and 100 Pa of O2 can make it up; RPBE's is often many powers of ten above the others', and can give false etching), and the face keeps its structure. In a cycle, residues stay on top and block the face, and a solid that their chemical potentials favour is only noted. The precursor was also run by itself, on the steps that all its cycles on this face share, and once more with its metal's carbides, nitrides, oxides and phosphides free to grow and one atomic layer of the film within reach. Any carbon of its own can also become graphite, with no barrier, in a third such run, and in no other. In those three its own O, and its N except on a nitride, are crowded as its other fragments are. No other solid has a surface of its own, so the model can miss the growth of an oxide that ends a real window. The cycles ended sooner only where they repeated exactly, or were very slow to integrate. Any others are marked as still changing if their deposit varied by over 5% plus 0.005 atoms a nm² in the last 30, unless they swing. A swing's mean can depend on the time steps. Bare foreign adatoms that are under 1e-20 a site name no solid, unless the face also holds islands of them, or bare carbon chains.", "crowding": "A fragment's binding weakens as in DFT's layers of it, or of one with the same two or more atoms other than H, and steeply beyond the densest, which a small cell can make too sharp for a large ligand. Any other, and NH3, is raised by the layer's spreading pressure times its van der Waals footprint, and if it's volatile by at most its binding. Any attraction in DFT's layers is left out, unless single atoms gather into islands. A gas with a calculated vapour pressure counts as volatile above 1e-4 Pa, a sharp switch that can itself start or stop the growth. Only this cycle's own layers lend their curves, so another cycle on this face may crowd the same fragment differently. A molecule that may lie on top of the layer takes almost no room, so one that evaporates slowly can pile up past a layer. A metal complex's saddle is raised as its reactants are, and any other by the mean of its two sides. There are no hydrogen bonds between unlike species, so NH3 and H2O are hindered too much. In 5678 of our rev-vdW-DF2 calculations of a fragment or a saddle in a layer of another, made after this rule was chosen, the mean rise was 0.52 eV, and 0.80 eV by this rule, whose mean error was 0.50 eV (77% of the rises' mean size). 40% of those layers were of O, CO, Cl or F, and 75% on pure metals. A full layer can jam, since a step's products need their whole size in it, which can give a false lack of growth. Growth can be very sensitive to those sizes: making one residue 7% smaller cut one cycle's a hundredfold, and giving fragments that differ only in H their own sizes, in place of one, moved some onsets by over 200 K, in several functionals alike. The model also assumes that H crowds only H, that bare metal atoms crowd only each other, that a co-reactant's own O, N, halogen, Si, B, Al or Zn species crowd only each other (but for O beside a halide or oxide precursor), and that all the rest crowd each other. In DFT's layers those groups do crowd each other. The assumption stands in for a real layer's defects and for reactions on top of it, so the groups' amounts can add up to more than a real face holds. One further run has a single group. Where a layer was calculated in two cells, and its lone fragment binds more strongly in the wider one than in the narrower, that gain is left out, as is any smaller repulsion."}, "checks_against_measurements": ["This model missed our pass mark against published processes (70% of each outcome right, and temperatures within 50 K, better than guessing their median and 75% in order). So did an earlier version, whose cases guided its changes. It ran at its own doses, on flat faces, and is fitted to no case, but wasn't built blind to any. Growth counted, self-limited or not, at any temperature that the paper tried, unless one foreign solid stayed favoured. The figures are rev-vdW-DF2's. Its new cases are too few for a pass. Of 6 processes that grew the metal, it grew it in 3, but all of those are just old cases with one more dose. In 6 that grew an oxide or a nitride, it grew no metal, but nothing else either. For 7 precursors, its temperatures of decomposition were a mean 219 K from the published ones (42% of the absolute temperature; +162 K with its sign), or 120 K (23%; +40 K) if their carbon can become graphite, against 85 K for guessing their median. Many of the published ones are only upper bounds, and one is disputed. On the old cases, which are no test of the changes, it grew the metal in 19 of the 24 that did (RPBE in 4, and rev-vdW-DF2 in 2 if every adsorbate crowds every other), and wrongly in 3 of the 11 that didn't. It was off by 78 K (16%; +58 K) in 18 lowest reported temperatures of growth, against 47 K for guessing, and by 267 K (50%; +255 K) in 8 of decomposition, or 126 K (24%; +37 K) with graphite, against 86 K. Temperatures outside 50 to 650 °C count as those ends, and without graphite 9 of the 15 precursors didn't decompose below 650 °C. Most of the processes that grew the metal burn the ligands of Ru, Rh or Ir, and none confirms the model's growth from a chloride, or of a silicide or an aluminide.", "The model also missed our pass mark on published processes for Co, Cu, Ni, Pt, W and four nitrides, with no silicide or aluminide among them. They were listed beforehand, but the model was then changed after runs on closely related cycles, and a few weren't calculated. In rev-vdW-DF2 it grew the metal in 13 of 15 that did (7 if every adsorbate crowds every other, and 4 in RPBE), though two of those were only a Cu precursor's own decomposition. The count stayed at 13 until more of nitrogen's steps were added, which made it 14, but that came after these results had been seen, so the gain is no test. It grew the metal in just 2 of 12 more that had been set aside as poorer tests. It grew a conducting nitride in 2 of 10 that did, and only from 450 °C. Of 28 that gave an oxide, another nitride or nothing, it wrongly grew the conductor in 11 (4 with that crowding), and nothing in 14. With O₂ or O₃ as the only co-reactant, all 12 processes of Co, Cu, Ni and W really gave oxides, but it gave the metal in 7. It was off by a mean 122 K (23% of the absolute temperature; +89 K with its sign) in 11 lowest reported temperatures of growth, most of all on the nitrides, against 79 K for guessing their median. In 11 temperatures of decomposition, many only bounds and none on Cu or Ni, it was off by 264 K (51%; +264 K), or 135 K (26%; +84 K) with graphite, against 66 K. Those figures count as 650 °C the 2 that didn't grow below that, and the 7 that didn't decompose (1 with graphite).", "Against the tabulated enthalpies of 26 whole reactions of 12 precursors (halides, carbonyls and RuO₄), for each molecule of precursor, the mean absolute error was 1.57 eV (47% of the mean size) in rev-vdW-DF2, 1.59 (47%) in r²SCAN+rVV10, 1.94 (57%) in optB88-vdW and 1.76 (52%) in RPBE. Every one was too far uphill in every method, so the methods' spread doesn't show this error. VASP repeated three of them in all but RPBE, and was a further 0.05 to 0.36 eV uphill (2% to 13% of the error). In rev-vdW-DF2, 93 differences between them of over 0.3 eV (5.1 on average) were 15% off, and 95% had the right sign. So rev-vdW-DF2 missed our pass mark (0.5 eV and 15%). For 3 that burn two precursors' ligands, the mean absolute error was 5.53 eV (8.9% of the mean size) in rev-vdW-DF2, 4.46 (7.1%) in r²SCAN+rVV10, 5.67 (9.1%) in optB88-vdW and 4.88 (7.8%) in RPBE. So rev-vdW-DF2 missed our pass mark (the same).", "Against 15 barriers of small molecules on Ru, Rh, Ir and NiAl, derived from measurements (three are those of functionals that match molecular beams, one of them RPBE), the mean absolute error was 0.41 eV (46% of the mean size) in rev-vdW-DF2, 0.50 (55%) in r²SCAN+rVV10, 0.35 (39%) in optB88-vdW and 0.16 (18%) in RPBE. On average rev-vdW-DF2 put the 7 from the gas 0.56 eV (77%) too low, the 5 splittings on the surface 0.29 eV (31%) too low and the 3 recombinations 0.28 eV (22%) too high. In rev-vdW-DF2, 29 differences between them of over 0.2 eV (0.87 on average) were 58% off, and 86% had the right sign. So rev-vdW-DF2 missed our pass mark (0.2 eV and 25%, with differences under 50% off and 85% right in sign). RPBE met it. Trends between faces are barely tested. No measured case had a halogen, a precursor or a large ligand, or was on Mo or a silicide.", "Against 9 binding energies of H, O and small molecules on Ru, Rh and Ir, derived from measurements, the mean absolute error was 0.33 eV (29% of the mean size) in rev-vdW-DF2, 0.49 (43%) in r²SCAN+rVV10, 0.33 (29%) in optB88-vdW and 0.29 (25%) in RPBE. In rev-vdW-DF2, all of them were too strong. RPBE's error is mostly that of NH₃ and two alkanes, which it binds too weakly or not at all. In rev-vdW-DF2, 7 differences between them of over 0.2 eV (0.61 on average) were 25% off, and 100% had the right sign. So rev-vdW-DF2 missed our pass mark (0.2 eV and 25%, with differences under 50% off and 85% right in sign). Trends between faces are barely tested. No measured case had a halogen, a precursor or a large ligand, or was on Mo or a compound."], "this_network": {"fragments": 58, "steps": {"with a saddle": 113, "with no saddle on their lowest proposed path": 2, "with an estimated top": 1}, "layers": 11}, "how_steps_are_given": "Each functional's list is the reaction energy and the barrier (electronic, in eV), and log10 of the rate constant per second at 200, 300 and 400 °C. All are for the bare face, and count from reactants that lie apart, so crowding changes them. A rate is the constant times each reactant's coverage, and a landing's is for one site at its dose's pressure. The bonds and the prefactor are rev-vdW-DF2's, and the prefactor goes with the electronic barrier at 300 °C. The lists of fastest steps rank only scissions, chosen transfers and desorption, and not additions or most other reverse steps, which may be faster.", "cycle": {"simulation": "rev-vdW-DF2's at 250 °C", "outcome": "self-limited growth", "its last cycle's balance for each Ni atom, to two figures, without traces but with side reactions, which an endless supply of gas can make huge": "Ni(acac)2(g) + 0.94 H2(g) + 11 O2(g) → Ni(s) + 7.2 CO2(g) + 2.8 CO(g) + 7.9 H2O(g)", "route": "One closed route along that cycle's net flows, for one unit of Ni. Others run beside it, so its net reaction needn't be the balance. On balance this route takes up no H2.", "net": {"reaction": "Ni(acac)2(g) + 23/2 O2(g) → Ni(s) + 10 CO2(g) + 7 H2O(g)", "electronic energy, and free energy at 200, 300 and 400 °C with each gas at 1 bar, in eV": {"rev-vdW-DF2": [-47.1, -49.74, -50.32, -50.91], "r²SCAN+rVV10": [-46.3, -48.94, -49.53, -50.11], "optB88-vdW": [-46.92, -49.56, -50.15, -50.73], "RPBE": [-46.96, -49.61, -50.19, -50.77]}, "agreement": "The functionals agree on the sign at 300 °C, where they differ by up to 0.79 eV, or 2% of its mean size.", "by_other_methods": {"about": "Enthalpy at 298 K, partly from measurement. The gases and the solid's free atoms are in each method, in Gaussians, with rev-vdW-DF2's vibrations. The atoms condense by their elements' measured enthalpies of sublimation (CRC Handbook, 2000), and a compound forms from its elements in rev-vdW-DF2. It has no spin–orbit coupling, whose lowering of a heavy atom would put deposition further downhill. No rate or simulation uses it. Against the tabulated enthalpies of 12 reductions of gaseous halides and oxides by H₂, the mean absolute error was 0.46 eV (20% of the mean size) in ωB97M-V, 0.55 (23%) in ωB97M(2) and 0.35 (15%) in CCSD(T). So ωB97M-V missed our pass mark (0.5 eV and 15%). On the 26 reactions by which the slabs' methods were checked, the mean absolute error was 0.72 eV (21% of the mean size) in ωB97M-V, 0.85 (25%) in ωB97M(2) and 0.32 (9.4%) in CCSD(T). On the 3 that burn ligands, the mean absolute error was 1.68 eV (2.7% of the mean size) in ωB97M-V, 1.68 (2.7%) in ωB97M(2) and 0.32 (2.1%) in CCSD(T) (on the 1 that gave a value). No scored case had Rh or Ir. The double hybrid ωB97M(2) can break down on Ni and Co complexes: it gives 4.0 eV for Ni(CO)4 → Ni + 4 CO, over twice CCSD(T)'s 1.9. No scored case had Co.", "enthalpy_at_25_°C_eV": {"CCSD(T)": -50.32, "ωB97M-V": -49.55, "ωB97M(2)": -49.27}}}, "doses": [{"dose": "Ni(acac)2", "sum": "Ni(acac)2(g) → Ni(s) + 7 H2(g) + 3 C2* + 4 CO*", "steps": [{"step": "Ni(acac)2(g) → Ni(acac)2*", "rev-vdW-DF2": [-2.17, 0.0, 3.7, 3.7, 3.6], "r²SCAN+rVV10": [-2.93, 0.0, 3.7, 3.7, 3.6], "optB88-vdW": [-2.18, 0.0, 3.7, 3.7, 3.6], "RPBE": [1.53, 1.53, -20.2, -17.4, -15.4]}, {"step": "Ni(acac)2* → Ni(CH3C(O)CHC(CH2)O)(acac)* + H*", "rev-vdW-DF2": [-0.3, 0.44, 10.3, 10.9, 11.4], "r²SCAN+rVV10": [-0.62, 0.17, 13.0, 13.1, 13.1], "optB88-vdW": [-0.28, 0.49, 9.8, 10.5, 11.0], "RPBE": [-0.27, 0.43, 10.5, 11.1, 11.5], "bonds_at_the_saddle": "C–H 1.45 Å", "log10_prefactor": 14.8}, {"step": "Ni(CH3C(O)CHC(CH2)O)(acac)* → Ni(acac)* + CH3C(O)CHC(CH2)O*", "rev-vdW-DF2": [0.56, 0.98, 3.1, 5.0, 6.2], "r²SCAN+rVV10": [0.72, 1.06, 2.3, 4.2, 5.6], "optB88-vdW": [0.54, 0.96, 3.4, 5.2, 6.4], "RPBE": [-0.55, 0.63, 6.8, 8.0, 8.8], "bonds_at_the_saddle": "Ni–O 2.53 Å", "log10_prefactor": 13.6}, {"step": "Ni(acac)* → Ni(CH3C(O)CHC(CH2)O)* + H*", "rev-vdW-DF2": [-0.26, 0.46, 8.8, 9.4, 9.8], "r²SCAN+rVV10": [-0.41, 0.36, 9.8, 10.2, 10.5], "optB88-vdW": [-0.16, 0.6, 7.3, 8.1, 8.7], "RPBE": [0.6, 1.32, -0.3, 1.8, 3.3], "bonds_at_the_saddle": "C–H 1.45 Å", "log10_prefactor": 13.4}, {"step": "Ni(CH3C(O)CHC(CH2)O)* → Ni* + CH3C(O)CHC(CH2)O*", "rev-vdW-DF2": [0.57, 0.85, 4.1, 5.7, 6.8], "r²SCAN+rVV10": [0.6, 0.94, 3.2, 4.9, 6.1], "optB88-vdW": [0.65, 0.84, 4.2, 5.8, 6.8], "RPBE": [0.79, 0.92, 3.3, 5.0, 6.2], "bonds_at_the_saddle": "Ni–O 2.52 Å", "log10_prefactor": 13.1}, {"step": "CH3C(O)CHC(CH2)O* → CH2C(O)CHC(CH2)O* + H*", "times": "2", "rev-vdW-DF2": [-0.03, 0.59, 7.7, 8.6, 9.2], "r²SCAN+rVV10": [-0.01, 0.77, 5.8, 7.0, 7.9], "optB88-vdW": [0.06, 0.66, 7.0, 8.0, 8.7], "RPBE": [0.25, 0.73, 6.3, 7.4, 8.2], "bonds_at_the_saddle": "C–H 1.47 Å", "log10_prefactor": 13.8}, {"step": "CH2C(O)CHC(CH2)O* → CH2C(O)CHCO* + CH2*", "times": "2", "rev-vdW-DF2": [0.37, 0.98, 4.1, 5.8, 7.0], "r²SCAN+rVV10": [0.48, 1.06, 3.2, 5.1, 6.4], "optB88-vdW": [0.49, 1.02, 3.7, 5.4, 6.7], "RPBE": [0.43, 0.96, 4.3, 5.9, 7.1], "bonds_at_the_saddle": "C–C 2.04 Å", "log10_prefactor": 14.4}, {"step": "CH2C(O)CHCO* → CH2C(CH)O* + CO*", "times": "2", "rev-vdW-DF2": [-0.39, 0.61, 7.4, 8.5, 9.2], "r²SCAN+rVV10": [-0.12, 0.84, 4.9, 6.4, 7.5], "optB88-vdW": [-0.4, 0.62, 7.3, 8.4, 9.2], "RPBE": [-0.54, 0.52, 8.3, 9.2, 9.9], "bonds_at_the_saddle": "C–C 1.86 Å", "log10_prefactor": 13.8}, {"step": "CH2C(CH)O* → CH2CO* + CH*", "times": "2", "rev-vdW-DF2": [-0.19, 0.53, 8.0, 9.0, 9.7], "r²SCAN+rVV10": [0.01, 0.6, 7.3, 8.4, 9.2], "optB88-vdW": [-0.16, 0.54, 7.9, 8.9, 9.6], "RPBE": [-0.27, 0.49, 8.5, 9.4, 10.0], "bonds_at_the_saddle": "C–C 1.92 Å", "log10_prefactor": 13.7}, {"step": "CH2CO* → CO* + CH2*", "times": "2", "rev-vdW-DF2": [-0.88, 0.31, 10.5, 11.0, 11.4], "r²SCAN+rVV10": [-0.68, 0.43, 9.3, 10.0, 10.5], "optB88-vdW": [-0.85, 0.35, 10.2, 10.7, 11.1], "RPBE": [-0.93, 0.26, 11.1, 11.5, 11.8], "bonds_at_the_saddle": "C–C 1.73 Å", "log10_prefactor": 13.8}, {"step": "CH2* → CH* + H*", "times": "4", "rev-vdW-DF2": [-0.38, 0.29, 10.8, 11.2, 11.5], "r²SCAN+rVV10": [-0.29, 0.35, 10.0, 10.6, 11.0], "optB88-vdW": [-0.36, 0.31, 10.5, 10.9, 11.3], "RPBE": [-0.33, 0.32, 10.4, 10.9, 11.3], "bonds_at_the_saddle": "C–H 1.67 Å", "log10_prefactor": 13.7}, {"step": "2 CH* → C2H2*", "times": "3", "rev-vdW-DF2": [-0.32, 0.75, 5.0, 6.5, 7.4], "r²SCAN+rVV10": [-0.52, 0.66, 6.0, 7.3, 8.1], "optB88-vdW": [-0.28, 0.78, 4.6, 6.1, 7.2], "RPBE": [-0.31, 0.78, 4.7, 6.2, 7.2], "bonds_at_the_saddle": "C–C 1.90 Å", "log10_prefactor": 13.0}, {"step": "C2H2* → CHC* + H*", "times": "3", "rev-vdW-DF2": [0.31, 1.13, 2.9, 4.8, 6.1], "r²SCAN+rVV10": [0.29, 1.13, 2.9, 4.8, 6.2], "optB88-vdW": [0.34, 1.17, 2.4, 4.4, 5.8], "RPBE": [0.39, 1.24, 1.7, 3.9, 5.3], "bonds_at_the_saddle": "C–H 1.77 Å", "log10_prefactor": 14.7}, {"step": "CHC* → C2* + H*", "times": "3", "rev-vdW-DF2": [0.51, 1.3, 1.0, 3.1, 4.7], "r²SCAN+rVV10": [0.42, 1.28, 1.2, 3.3, 4.8], "optB88-vdW": [0.53, 1.35, 0.4, 2.6, 4.2], "RPBE": [0.57, 1.35, 0.4, 2.7, 4.3], "bonds_at_the_saddle": "C–H 1.46 Å", "log10_prefactor": 14.5}, {"step": "2 H* → H2*, with no saddle by assumption", "times": "7", "note": "Many starts of H2* fell apart as they relaxed on the learned potential PET-MAD, so the simulation lets it split and rejoin with no saddle, beside any path that has one. DFT didn't test that.", "reaction_energy_eV": {"rev-vdW-DF2": 0.82, "r²SCAN+rVV10": 0.85, "optB88-vdW": 0.79, "RPBE": 0.76}}, {"step": "H2* → H2(g)", "times": "7", "rev-vdW-DF2": [0.26, 0.26, 11.8, 12.2, 12.4], "r²SCAN+rVV10": [0.35, 0.35, 10.9, 11.4, 11.7], "optB88-vdW": [0.2, 0.2, 12.5, 12.7, 12.9], "RPBE": [0.0, 0.0, 13.0, 13.1, 13.1], "log10_prefactor": 14.4}, {"step": "Ni* → Ni(s)", "reaction_energy_eV": {"rev-vdW-DF2": -1.17, "r²SCAN+rVV10": -1.26, "optB88-vdW": -1.11, "RPBE": -1.05}}]}, {"dose": "O2", "sum": "23/2 O2(g) + 3 C2* + 4 CO* → 10 CO2(g) + 7 O*", "steps": [{"step": "O2(g) → O2*", "times": "23/2", "rev-vdW-DF2": [-1.67, 0.0, 5.2, 5.1, 5.1], "r²SCAN+rVV10": [-1.82, 0.0, 5.2, 5.1, 5.1], "optB88-vdW": [-1.73, 0.0, 5.2, 5.1, 5.1], "RPBE": [-0.91, 0.0, 5.2, 5.1, 5.1]}, {"step": "O2* → 2 O*, with no saddle by assumption", "times": "23/2", "note": "Many starts of O2* fell apart as they relaxed on the learned potential PET-MAD, so the simulation lets it split and rejoin with no saddle, beside any path that has one. DFT didn't test that.", "reaction_energy_eV": {"rev-vdW-DF2": -3.28, "r²SCAN+rVV10": -3.46, "optB88-vdW": -3.27, "RPBE": -3.09}}, {"step": "C2* + O* → CCO*", "times": "3", "rev-vdW-DF2": [-0.54, 1.76, -5.3, -2.1, 0.2], "r²SCAN+rVV10": [-0.28, 1.91, -7.0, -3.5, -1.0], "optB88-vdW": [-0.6, 1.76, -5.4, -2.1, 0.2], "RPBE": [-1.0, 1.76, -5.4, -2.1, 0.2], "bonds_at_the_saddle": "C–O 1.77 Å", "log10_prefactor": 13.4}, {"step": "CCO* → CO* + C*", "times": "3", "rev-vdW-DF2": [-0.28, 0.92, 3.3, 4.9, 6.0], "r²SCAN+rVV10": [-0.11, 1.04, 2.0, 3.9, 5.1], "optB88-vdW": [-0.22, 0.98, 2.6, 4.3, 5.5], "RPBE": [0.0, 1.12, 1.1, 3.1, 4.5], "bonds_at_the_saddle": "C–C 1.82 Å", "log10_prefactor": 13.0}, {"step": "C* + O* → CO*", "times": "3", "rev-vdW-DF2": [-1.17, 1.65, -4.0, -1.0, 1.2], "r²SCAN+rVV10": [-1.05, 1.74, -5.0, -1.8, 0.5], "optB88-vdW": [-1.19, 1.65, -4.0, -1.0, 1.2], "RPBE": [-1.51, 1.6, -3.4, -0.5, 1.6], "bonds_at_the_saddle": "C–O 1.83 Å", "log10_prefactor": 13.6}, {"step": "CO* + O* → CO2*", "times": "10", "rev-vdW-DF2": [1.13, 1.62, -3.8, -0.8, 1.4], "r²SCAN+rVV10": [1.22, 1.52, -2.7, 0.1, 2.1], "optB88-vdW": [1.07, 1.62, -3.7, -0.7, 1.4], "RPBE": [0.49, 1.59, -3.4, -0.5, 1.6], "bonds_at_the_saddle": "O–C 1.59 Å", "log10_prefactor": 13.5}, {"step": "CO2* → CO2(g)", "times": "10", "rev-vdW-DF2": [0.15, 0.15, 12.5, 12.6, 12.7], "r²SCAN+rVV10": [0.22, 0.22, 11.8, 12.0, 12.2], "optB88-vdW": [0.21, 0.21, 11.9, 12.1, 12.3], "RPBE": [-0.08, 0.0, 13.0, 13.1, 13.1], "log10_prefactor": 14.0}]}, {"dose": "H2", "sum": "7 H2(g) + 7 O* → 7 H2O(g)", "steps": [{"step": "H2(g) → H2*", "times": "7", "rev-vdW-DF2": [-0.26, 0.0, 5.8, 5.7, 5.7], "r²SCAN+rVV10": [-0.35, 0.0, 5.8, 5.7, 5.7], "optB88-vdW": [-0.2, 0.0, 5.8, 5.7, 5.7], "RPBE": [0.0, 0.0, 4.2, 4.4, 4.5]}, {"step": "H2* → 2 H*, with no saddle by assumption", "times": "7", "note": "Many starts of H2* fell apart as they relaxed on the learned potential PET-MAD, so the simulation lets it split and rejoin with no saddle, beside any path that has one. DFT didn't test that.", "reaction_energy_eV": {"rev-vdW-DF2": -0.82, "r²SCAN+rVV10": -0.85, "optB88-vdW": -0.79, "RPBE": -0.76}}, {"step": "H* + O* → OH*", "times": "14", "rev-vdW-DF2": [0.22, 1.25, 1.0, 3.3, 4.9], "r²SCAN+rVV10": [0.03, 1.3, 0.5, 2.9, 4.5], "optB88-vdW": [0.19, 1.28, 0.8, 3.1, 4.7], "RPBE": [0.18, 1.23, 1.3, 3.5, 5.1], "bonds_at_the_saddle": "O–H 1.32 Å", "log10_prefactor": 14.3}, {"step": "2 OH* → H2O* + O*", "times": "7", "rev-vdW-DF2": [0.25, 0.59, 7.3, 8.3, 9.1], "r²SCAN+rVV10": [0.7, 0.83, 4.8, 6.2, 7.3], "optB88-vdW": [0.26, 0.58, 7.4, 8.4, 9.1], "RPBE": [-0.01, 0.44, 8.9, 9.6, 10.2], "bonds_at_the_saddle": "O–H 1.65 Å, H–O 1.02 Å", "log10_prefactor": 13.5}, {"step": "H2O* → H2O(g)", "times": "7", "rev-vdW-DF2": [0.44, 0.44, 10.6, 11.2, 11.6], "r²SCAN+rVV10": [0.59, 0.59, 9.0, 9.9, 10.5], "optB88-vdW": [0.46, 0.46, 10.4, 11.0, 11.5], "RPBE": [0.05, 0.05, 13.0, 13.1, 13.1], "log10_prefactor": 15.1}]}]}, "competing_reactions": {"fastest_steps_of_each_reactant_and_ligand": {"Ni(acac)2*": [{"step": "Ni(acac)2* → Ni(CH3C(O)CHC(CH2)O)(acac)* + H*", "values": "as above"}, {"step": "Ni(acac)2* → Ni(acac)* + acac*", "note": "Its lowest proposed path only rose, with no saddle, so the barrier is a lower bound for that path.", "rev-vdW-DF2": [0.31, 0.6, 7.4, 8.6, 9.4], "r²SCAN+rVV10": [0.21, 0.39, 9.7, 10.5, 11.1], "optB88-vdW": [0.26, 0.52, 8.3, 9.3, 10.0], "RPBE": [-0.87, 0.25, 11.2, 11.7, 12.1], "log10_prefactor": 13.9}, {"step": "Ni(acac)2* + O* → Ni(CH3C(O)CHC(CH2)O)(acac)* + OH*", "rev-vdW-DF2": [-0.08, 0.85, 5.6, 7.0, 8.0], "r²SCAN+rVV10": [-0.58, 0.44, 10.0, 10.6, 11.0], "optB88-vdW": [-0.09, 0.79, 6.2, 7.5, 8.4], "RPBE": [-0.09, 0.69, 7.3, 8.4, 9.2], "bonds_at_the_saddle": "C–H 1.48 Å, H–O 1.14 Å", "log10_prefactor": 14.5}, {"step": "Ni(acac)2* → Ni(acac)2(g)", "rev-vdW-DF2": [2.17, 2.17, -2.7, 1.5, 4.3], "r²SCAN+rVV10": [2.93, 2.93, -10.7, -5.2, -1.3], "optB88-vdW": [2.18, 2.18, -2.7, 1.4, 4.3], "RPBE": [-1.53, 0.0, 13.0, 13.1, 13.1], "log10_prefactor": 20.6}], "O2*": [{"step": "O2* → 2 O*", "rev-vdW-DF2": [-3.28, 0.04, 12.4, 12.4, 12.5], "r²SCAN+rVV10": [-3.46, 0.01, 12.7, 12.7, 12.7], "optB88-vdW": [-3.27, 0.04, 12.3, 12.4, 12.4], "RPBE": [-3.09, 0.07, 12.0, 12.1, 12.2], "bonds_at_the_saddle": "O–O 1.51 Å", "log10_prefactor": 12.7}, {"step": "O2* → O2(g)", "rev-vdW-DF2": [1.67, 1.67, -0.8, 2.2, 4.2], "r²SCAN+rVV10": [1.82, 1.82, -2.5, 0.8, 3.1], "optB88-vdW": [1.73, 1.73, -1.4, 1.7, 3.8], "RPBE": [0.91, 0.91, 7.3, 8.9, 10.0], "log10_prefactor": 16.9}], "H2*": [{"step": "H2* → 2 H*", "rev-vdW-DF2": [-0.82, 0.07, 13.0, 13.1, 13.1], "r²SCAN+rVV10": [-0.85, 0.07, 13.0, 13.1, 13.1], "optB88-vdW": [-0.79, 0.1, 12.8, 12.9, 12.9], "RPBE": [-0.76, 0.09, 12.9, 13.0, 13.0], "bonds_at_the_saddle": "H–H 1.13 Å", "log10_prefactor": 13.7}, {"step": "H2* → H2(g)", "values": "as above"}], "acac*": [{"step": "acac* → CH3C(O)CHC(CH2)O* + H*", "rev-vdW-DF2": [-0.05, 0.72, 7.3, 8.4, 9.2], "r²SCAN+rVV10": [-0.11, 0.85, 5.8, 7.2, 8.2], "optB88-vdW": [0.0, 0.74, 7.0, 8.2, 9.0], "RPBE": [0.05, 0.65, 7.9, 8.9, 9.7], "bonds_at_the_saddle": "C–H 1.47 Å", "log10_prefactor": 14.7}, {"step": "acac* + O* → CH3C(O)CHC(CH2)O* + OH*", "note": "Its lowest proposed path had no saddle. Any further barrier is the height of a pose on that path over the lowest one.", "rev-vdW-DF2": [0.17, 0.99, 3.4, 5.2, 6.5], "r²SCAN+rVV10": [-0.08, 0.99, 3.4, 5.2, 6.5], "optB88-vdW": [0.19, 0.96, 3.8, 5.5, 6.7], "RPBE": [0.23, 0.95, 3.9, 5.6, 6.8], "log10_prefactor": 13.9}]}, "the_precursor_alone": {"about": "One dose and purge of the precursor on the clean face at 400 °C, in rev-vdW-DF2's simulation.", "gases_given_off_less_taken_up_per_nm2": {"H2(g)": 11, "CO(g)": 6.3, "Ni(acac)2(g)": -1.6, "CH2CO(g)": 0.056}, "left_on_each_nm2": {"C2*": 4.7, "C*": 0.093}, "one_of_its_routes": "Ni(acac)2(g) → Ni(s) + 4 CO(g) + 7 H2(g) + 3 C2*", "steps": [{"step": "Ni(acac)2(g) → Ni(acac)2*", "values": "as above"}, {"step": "Ni(acac)2* → Ni(CH3C(O)CHC(CH2)O)(acac)* + H*", "values": "as above"}, {"step": "Ni(CH3C(O)CHC(CH2)O)(acac)* → Ni(acac)* + CH3C(O)CHC(CH2)O*", "values": "as above"}, {"step": "Ni(acac)* → Ni(CH3C(O)CHC(CH2)O)* + H*", "values": "as above"}, {"step": "Ni(CH3C(O)CHC(CH2)O)* → Ni* + CH3C(O)CHC(CH2)O*", "values": "as above"}, {"step": "CH3C(O)CHC(CH2)O* → CH2C(O)CHC(CH2)O* + H*", "times": "2", "values": "as above"}, {"step": "CH2C(O)CHC(CH2)O* → CH2C(O)CHCO* + CH2*", "times": "2", "values": "as above"}, {"step": "CH2C(O)CHCO* → CH2C(CH)O* + CO*", "times": "2", "values": "as above"}, {"step": "CH2C(CH)O* → CH2CO* + CH*", "times": "2", "values": "as above"}, {"step": "CH2CO* → CHCO* + H*", "times": "2", "rev-vdW-DF2": [-0.42, 0.43, 10.0, 10.6, 11.0], "r²SCAN+rVV10": [-0.39, 0.49, 9.4, 10.1, 10.6], "optB88-vdW": [-0.33, 0.55, 8.8, 9.6, 10.2], "RPBE": [-0.35, 0.49, 9.4, 10.0, 10.5], "bonds_at_the_saddle": "C–H 1.39 Å", "log10_prefactor": 14.4}, {"step": "CHCO* → CO* + CH*", "times": "2", "rev-vdW-DF2": [-0.83, 0.31, 10.2, 10.8, 11.2], "r²SCAN+rVV10": [-0.58, 0.49, 8.3, 9.2, 9.8], "optB88-vdW": [-0.88, 0.3, 10.3, 10.9, 11.2], "RPBE": [-0.91, 0.24, 10.9, 11.4, 11.7], "bonds_at_the_saddle": "C–C 1.80 Å", "log10_prefactor": 13.5}, {"step": "CO* → CO(g)", "times": "4", "rev-vdW-DF2": [2.01, 2.01, -4.7, -1.1, 1.4], "r²SCAN+rVV10": [2.03, 2.03, -4.9, -1.3, 1.2], "optB88-vdW": [1.93, 1.93, -3.9, -0.4, 2.0], "RPBE": [1.48, 1.48, 1.0, 3.6, 5.4], "log10_prefactor": 16.5}, {"step": "CH2* → CH* + H*", "times": "2", "values": "as above"}, {"step": "2 CH* → C2H2*", "times": "3", "values": "as above"}, {"step": "C2H2* → CHC* + H*", "times": "3", "values": "as above"}, {"step": "CHC* → C2* + H*", "times": "3", "values": "as above"}, {"step": "2 H* → H2*, with no saddle by assumption", "times": "7", "values": "as above"}, {"step": "H2* → H2(g)", "times": "7", "values": "as above"}, {"step": "Ni* → Ni(s)", "values": "as above"}]}, "by_thermodynamics": {"about": "Each reactant's most favourable overall reaction by itself or with the film, whatever its rate, among the calculated solids and this network's gases, by rev-vdW-DF2's free energy at 300 °C.", "Ni(acac)2": {"reaction": "Ni(acac)2(g) → Ni(s) + 9/2 C(s) + 2 CO2(g) + 7/2 CH4(g)", "electronic energy, and free energy at 200, 300 and 400 °C with each gas at 1 bar, in eV": {"rev-vdW-DF2": [-2.75, -5.83, -6.41, -6.97], "r²SCAN+rVV10": [-2.54, -5.63, -6.2, -6.77], "optB88-vdW": [-2.71, -5.79, -6.37, -6.93], "RPBE": [-3.05, -6.14, -6.71, -7.27]}, "agreement": "The functionals agree on the sign at 300 °C, where they differ by up to 0.51 eV, or 8% of its mean size."}, "O2": {"reaction": "2 Ni(s) + O2(g) → 2 NiO(s)", "electronic energy, and free energy at 200, 300 and 400 °C with each gas at 1 bar, in eV": {"rev-vdW-DF2": [-2.99, -2.14, -1.96, -1.79], "r²SCAN+rVV10": [-5.02, -4.16, -3.99, -3.82], "optB88-vdW": [-3.4, -2.54, -2.37, -2.2], "RPBE": [-2.08, -1.22, -1.05, -0.88]}, "agreement": "The functionals agree on the sign at 300 °C, where they differ by up to 2.94 eV, or 126% of its mean size."}, "H2": "none"}, "decomposition_in_the_gas": {"method": "Single points in Gaussian bases in our DFT code, on PBE0-D3(BJ) structures, for the single steps that a search with the learned potential OrbMol-v2 found likeliest. Saddles have transition-state theory's rates, and bonds that break without one a ceiling, from rejoining at every collision. The rates are for 10 Pa of the vapour in 100 Pa of N2, and are forward ones alone, so less is lost where the products rejoin. Surfaces, chains and routes of several steps aren't counted, and can be far faster. Against 5 measured rates of silanes' and aluminium alkyls' eliminations at high pressure, the rates were off by a mean factor of 18.1 in ωB97M-V, 19.8 in PBE0-D3(BJ) and 86.0 in r²SCAN-D4. As free-energy barriers, in ωB97M-V, 8 differences between them of over 0.2 eV (0.68 on average) were 29% off, and 100% had the right sign. So ωB97M-V missed our pass mark (tenfold, with differences under 50% off and 85% right in sign). No transition metal's rate was checked, nor the slowing at low pressure. These rates aren't in the simulation.", "Ni(acac)2": {"fastest_at_400_°C": "Ni(acac)2 → Ni(acac)(CH3) + CH3C(O)CHCO", "doubts": ["Some of these results are doubtful; see the notes after them."], "log10 of a ceiling on the calculated channels' forward rate per second at 200, 300 and 400 °C": {"ωB97M-V": [-10.2, -6.0, -3.0], "PBE0-D3(BJ)": [-9.4, -5.3, -2.4], "r²SCAN-D4": [-10.0, -4.3, -0.3], "ωB97M(2)": [-12.4, -6.2, -1.9], "CCSD(T)": [-10.5, -4.7, -0.6]}, "notes_on_the_results": {"doubts": ["The fastest channel, Ni(acac)2 → Ni(acac)(CH3) + CH3C(O)CHCO, needs a change of spin, so its real rate may be lower by many powers of ten.", "ωB97M-V's barrier of Ni(acac)2 → Ni(acac)(CH3) + CH3C(O)CHCO is 31 kJ/mol above CCSD(T)'s 192 (both electronic), so the main value is unsure."]}}, "O2": {"fastest_at_400_°C": "O2 → 2 O", "log10 of a ceiling on the calculated channels' forward rate per second at 200, 300 and 400 °C": {"ωB97M-V": [-48.3, -38.7, -32.0], "PBE0-D3(BJ)": [-49.1, -39.4, -32.5], "r²SCAN-D4": [-51.4, -41.2, -34.1], "ωB97M(2)": [-47.9, -38.4, -31.7], "CCSD(T)": [-45.8, -36.6, -30.2]}}, "H2": {"fastest_at_400_°C": "H2 → 2 H", "log10 of a ceiling on the calculated channels' forward rate per second at 200, 300 and 400 °C": {"ωB97M-V": [-39.8, -31.6, -25.8], "PBE0-D3(BJ)": [-38.0, -30.1, -24.5], "r²SCAN-D4": [-39.4, -31.3, -25.6], "ωB97M(2)": [-39.8, -31.6, -25.8], "CCSD(T)": [-40.2, -31.9, -26.1]}}}}, "simulated_growth": {"about": "Simulated every 25 °C. Growth is the metal's atoms a nm² in the last cycle, and counts from 0.15. It's unlimited, as in chemical vapour deposition, if it's over 30 or if a dose of the precursor by itself still deposits over a quarter as much after 200 to 1,900 s of it, on the shared steps, which lack any traps or routes that this cycle's add. That deposit may then still be changing, by tenfold or more. What one reactant deposits otherwise is named at about that share, and etching is a net loss of the metal. Such rates assume an endless supply of gas. Self-limited growth needn't be saturated, since the cycle may clear the residues that stop a reactant by itself. A window is where growth is self-limited, the metal's share of the deposit is within 9 at.% of the film's, the precursor doesn't go on depositing with its residues, and no foreign solid is named. One is named only if it's favoured at the end of every dose (in unlimited growth, of the precursor's), among the elements and the incomplete set of compounds, nearly all binary, that were calculated. The face also has to hold over one atom a nm² of each of its foreign elements, even if only in whole ligands, so a solid may be favoured within a window too. Of several, the one that gains most for each of its atoms is named, though another may be more stable. All four functionals put every checked deposition from a halide, a carbonyl or RuO4 too far uphill, by about half of its enthalpy's mean size, so a lack of growth, or etching, may be false even where they agree.", "doubt": "With no Hubbard U, rev-vdW-DF2 forms NiO from its elements with a static energy of -1.50 eV, 40% less in size than r²SCAN+rVV10's -2.51, so it may miss an oxide. The precursor's carbon has no sink in the model's main runs, so any that stays shuts the face, and limits the growth by assumption. A lack of deposition by the precursor alone, or a window's upper end, is therefore no sign that it's stable. In the other limit, if its carbon can also become graphite with no barrier, which may be too easy, the precursor alone first goes on depositing at 225 °C in rev-vdW-DF2. Only bare C atoms and chains become graphite, so any other fragments can jam the face, and delay that by over 100 K. NiO leaves as fast as its vapour pressure in the model allows at 550 to 650 °C in RPBE. That rate is an upper bound, and the pressure can be several powers of ten off, so any etching, onset or end of growth there is unsure.", "rev-vdW-DF2": {"outcomes": {"50 to 75 °C": "no growth of Ni, with solid C favoured", "100 to 650 °C": "self-limited growth"}, "°C": [100, 150, 200, 250, 300, 350, 400], "Ni in a cycle": [0.95, 0.95, 0.96, 1.3, 1.6, 1.6, 1.6], "Ni from the precursor alone, with no sink for its carbon": [0, 0, 0, 0, 0, 0, 0], "Ni from the precursor alone, if its residues can form solids, and its carbon graphite, with no barrier": [0, 0, 0.069, 2.1, 30, 280, 1900], "C left in broken ligands by its first dose": [9.5, 9.5, 9.4, 9.0, 9.5, 9.5, 9.5], "at_75_°C_where_the_cycles_give_no_growth": {"left_on_each_nm2": {"O*": 5.5, "NiO(acac)*": 1.9, "H*": 1.4}, "most_limiting_step": "H* + O* → OH*, in the dose and purge of H2. Its barrier on the bare face is 1.25 eV. Made ten times faster both ways, it raises the growth a few cycles later from 0.05 to 0.89, the most of 25 tried that pile up no residue. Over the last 20 of 200 more cycles the mean growth is 0.78 with that haste, and 0.05 without."}}, "r²SCAN+rVV10": {"outcomes": {"50 °C": "no growth of Ni, with solid NiO favoured", "75 °C": "no growth of Ni, with solid C favoured", "100 °C": "self-limited growth, with solid C favoured", "125 to 650 °C": "self-limited growth"}, "°C": [100, 150, 200, 250, 300, 350, 400], "Ni in a cycle": [0.27, 0.96, 1.1, 1.6, 1.6, 1.6, 1.6], "Ni from the precursor alone, with no sink for its carbon": [0, 0, 0, 0, 0, 0, 0], "Ni from the precursor alone, if its residues can form solids, and its carbon graphite, with no barrier": [0, 0.014, 0.41, 8.4, 110, 990, 6300], "C left in broken ligands by its first dose": [8.1, 9.5, 9.5, 9.5, 9.5, 9.5, 9.5], "at_75_°C_where_the_cycles_give_no_growth": {"left_on_each_nm2": {"H*": 12, "O*": 6.1, "CH3C(CH)O*": 2.5, "CH3C(O)O*": 2.2}, "most_limiting_step": "H* + O* → OH*, in the dose and purge of H2. Its barrier on the bare face is 1.30 eV. Made ten times faster both ways, it raises the growth a few cycles later from 0.0015 to 0.015, the most of 4 tried that pile up no residue. Over the last 20 of 200 more cycles the mean growth is 0.01 with that haste, and 0.0012 without."}}, "optB88-vdW": {"outcomes": {"50 to 75 °C": "no growth of Ni, with solid C favoured", "100 °C": "self-limited growth, with solid C favoured", "125 to 650 °C": "self-limited growth"}, "°C": [100, 150, 200, 250, 300, 350, 400], "Ni in a cycle": [0.89, 0.99, 1.1, 1.6, 1.6, 1.6, 1.6], "Ni from the precursor alone, with no sink for its carbon": [0, 0, 0, 0, 0, 0, 0], "Ni from the precursor alone, if its residues can form solids, and its carbon graphite, with no barrier": [0, 0.018, 0.35, 8.0, 100, 850, 5300], "C left in broken ligands by its first dose": [9.7, 9.5, 9.4, 9.4, 9.5, 9.5, 9.5], "at_75_°C_where_the_cycles_give_no_growth": {"left_on_each_nm2": {"O*": 7.7, "NiO(acac)*": 1.8, "CH3C(O)O*": 0.34, "CH3C(C)O*": 0.32}, "most_limiting_step": "H* + O* → OH*, in the dose and purge of H2. Its barrier on the bare face is 1.28 eV. Made ten times faster both ways, it raises the growth a few cycles later from 0.0018 to 0.6, the most of 35 tried that pile up no residue. Over the last 20 of 200 more cycles the mean growth is 0.17 with that haste, and 0.0017 without."}}, "RPBE": {"outcomes": {"50 to 575 °C": "no growth of Ni", "600 to 650 °C": "etching"}, "°C": [100, 150, 200, 250, 300, 350, 400], "Ni in a cycle": [0, 0, 0, 0, 0, 0, 0], "Ni from the precursor alone, with no sink for its carbon": [0, 0, 0, 0, 0, 0, 0], "Ni from the precursor alone, if its residues can form solids, and its carbon graphite, with no barrier": [0, 0, 0, 0, 0, 0, 0], "C left in broken ligands by its first dose": [0, 0, 0, 0, 0, 0, 0], "at_400_°C_where_the_cycles_give_no_growth": {"left_on_each_nm2": {}}}, "rev-vdW-DF2, if every adsorbate crowds every other": {"50 to 100 °C": "no growth of Ni, with solid NiO favoured", "125 °C": "no growth of Ni", "150 to 650 °C": "self-limited growth"}}, "one_simulated_cycle": {"about": "Cycle 3 of rev-vdW-DF2's simulation at 250 °C, on each nm². Only the largest amounts are given.", "doses": [{"dose": "Ni(acac)2", "gases_given_off_less_taken_up": {"H2(g)": 7.5, "CO(g)": 3.5, "Ni(acac)2(g)": -1.3}, "left_after_its_purge": {"CHC*": 2.5, "CO*": 1.5, "C2*": 1.2}}, {"dose": "O2", "gases_given_off_less_taken_up": {"O2(g)": -13, "CO2(g)": 9.0, "H2(g)": 0.78, "H2O(g)": 0.5}, "left_after_its_purge": {"O*": 9.5}}, {"dose": "H2", "gases_given_off_less_taken_up": {"H2(g)": -9.5, "H2O(g)": 9.5}, "left_after_its_purge": {}}]}, "simulated_window_up_to_400_°C": {"rev-vdW-DF2": "100 to 400 °C", "r²SCAN+rVV10": "125 to 400 °C", "optB88-vdW": "125 to 400 °C", "RPBE": "none", "agreement": "The functionals disagree on whether there is one.", "rev-vdW-DF2, if every adsorbate crowds every other": "150 to 400 °C", "what the precursor's own deposition leaves of each window if its carbon can also become graphite with no barrier": {"rev-vdW-DF2": "100 to 200 °C", "r²SCAN+rVV10": "125 to 175 °C", "optB88-vdW": "125 to 175 °C"}, "caveat": "Within rev-vdW-DF2's window, a long dose of the precursor by itself favours solid C. It might go on decomposing on that solid, which the model can't show, so a real window may end far lower.", "solids_within_a_cycle": "At 250 °C rev-vdW-DF2 favours solid C after Ni(acac)2, by 0.91 eV an atom; and NiO after O2, by 0.43 eV an atom. The model keeps such atoms on top, for another dose to remove, so a real film may be less pure, or that solid.", "self-limited growth, without the window's other conditions": {"rev-vdW-DF2": "100 to 400 °C", "r²SCAN+rVV10": "100 to 400 °C", "optB88-vdW": "100 to 400 °C", "RPBE": "none"}}}